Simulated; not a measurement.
{"formula": "ZnInGaO4", "space_group": "R3m", "property": "a dopant's or impurity's charge states, levels and formation energy", "of": {"defect": "Sn on Ga's site"}, "series": ["Guests on Ga's site in ZnInGaO4 (R3m)", "Sn on Ga's site in different crystals"], "results": {"r²SCAN": {"method": {"name": "r²SCAN supercell at one k-point, searched from several starting structures in PBEsol, corrected for its size, and set against HSE06's band edges, with the energies of the states that are stable or nearly so from a larger supercell of 175 atoms", "program": "VASP 6.6.1 for the supercells and the alignment of the band edges, and our DFT code for the host's permittivities, gap in HSE06 and competing phases, with our own scripts for the search, the relaxations and the size correction", "known_error": "As it's run here, 16 levels of single donors were 0.12 eV from measured ones on average, or 39% of their mean depth. It gave no value for 4 more, which may be the harder ones. The tests of the method as it's run here weren't blind: the calculation, and our rules for which values count, were refined after results on those cases had been seen, though nothing was fitted to them. With earlier builds and no larger supercell, a blind test missed our pass mark on 20 donors, whose depths were 0.15 eV from measured ones on average (75% of the mean depth). Formation energies were checked only for 8 interstitial 3d metals in Si, and were 0.43 eV (16%) from measured ones on average, and mostly too low.", "formation_energies": "They are VASP's, all lowered by 0.10 eV, which is our DFT code's difference from it on single points at a charge of +1, each with its own elements. That is because VASP's PAW files here are lighter."}, "values": {"host_band_gap_in_HSE06_eV": 3.03, "stable_charges": [1, 0], "further_charges_may_be_stable": true, "transition_levels": [{"charges": "+1/0", "rests_on": "a hydrogen-like model with r²SCAN's band mass", "above_valence_band_eV": 3.0, "below_conduction_band_eV": 0.03, "kind": "shallow donor"}], "formation_energy_with_fermi_level_at_valence_band_top_eV": {"+1": -2.21, "0": 0.79}, "formation_energy_with_fermi_level_in_mid_gap_eV": -0.7, "growth_for_these_energies": {"favours_the_defect": "most", "chemical_potentials_from_elements_at_0_K_eV": {"Sn": 0.0, "Ga": -1.2}, "in_equilibrium_with": ["the phases into which the crystal would decompose, in its place", "elemental Sn", "solid ZnO from the Materials Project", "solid SnO₂ from the Materials Project", "solid ZnGa₂O₄ from the Materials Project"]}}, "bader_charges": {"method": "Bader's partition of r²SCAN's density in our DFT code, on VASP's structures and spins, in units of e. They are usually much smaller than formal charges.", "by_the_cell's_charge": {"+1": {"guest": 2.52, "atom_that_it_replaces": 1.99, "nearest_neighbours": [{"element": "O", "count": 5, "mean_charge": -1.32, "in_the_perfect_crystal": -1.33}]}}}, "second_code": {"method": "Our DFT code repeated the stable states in r²SCAN as single points on VASP's structures and spins, with its own PAW files and its own energies of the elements. It then searched each for a lower electronic state, with the spin free and the atoms held. The structures, the band edges, any change in a larger supercell and any hydrogen-like estimate are taken from the first calculation, so those aren't checked.", "formation_energy_from_the_elements_in_mid_gap": {"VASP_eV": 0.6, "dft_eV": 0.5, "difference_as_percent": -16.4}, "search_by_charge": {"+1": "It found no state more than 0.05 eV lower."}}}, "HSE06": {"method": {"name": "HSE06 supercell at one k-point, with the atoms relaxed from where r²SCAN left them after a search in PBEsol, and corrected for its size, with r²SCAN's changes of energy in a larger supercell of 175 atoms", "program": "Our DFT code, after the semilocal runs in VASP 6.6.1, with our own scripts for the search, the relaxations and the size correction", "known_error": "As it's run here, 19 levels of single donors were 0.10 eV from measured ones on average, or 32% of their mean depth. It gave no value for 1 more, which may be the harder ones. The tests of the method as it's run here weren't blind: the calculation, and our rules for which values count, were refined after results on those cases had been seen, though nothing was fitted to them. With an earlier build of VASP, no larger supercell and the atoms held, a blind test missed our pass mark on 20 donors, whose depths were 0.13 eV from measured ones on average (59% of the mean depth)."}, "values": {"host_band_gap_eV": 3.06, "stable_charges": [1, 0], "further_charges_may_be_stable": true, "transition_levels": [{"charges": "+1/0", "rests_on": "a hydrogen-like model with r²SCAN's band mass", "above_valence_band_eV": 3.03, "below_conduction_band_eV": 0.03, "kind": "shallow donor"}]}, "second_code": {"method": "For a random sample, VASP repeated this study in HSE06 with its own PAW files, from the same structures of r²SCAN's, which it relaxed. It shares the host's gap, the step from the supercell's k-point to the valence-band top, the permittivity and r²SCAN's changes in a larger supercell. It tried only the spins that r²SCAN had, and made no search for a lower state.", "formation_energy_from_the_elements_in_mid_gap": {"dft_eV": 0.59, "VASP_eV": 0.63, "difference_as_percent": 7.8}, "result": "Neither code has a settled deep level."}}, "DD-RSH-CAM": {"method": {"name": "DD-RSH-CAM supercell at one k-point, with the atoms relaxed from where r²SCAN left them after a search in PBEsol, and corrected for its size, with r²SCAN's changes of energy in a larger supercell of 175 atoms", "program": "Our DFT code, after the semilocal runs in VASP 6.6.1, with our own scripts for the search, the relaxations and the size correction", "known_error": "As it's run here, 20 levels of single donors were 0.15 eV from measured ones on average, or 50% of their mean depth, and mostly too deep. The tests of the method as it's run here weren't blind: the calculation, and our rules for which values count, were refined after results on those cases had been seen, though nothing was fitted to them. With an earlier build of VASP, no larger supercell and the atoms held, a blind test missed our pass mark on 17 donors, whose depths were 0.19 eV from measured ones on average (79% of the mean depth)."}, "values": {"host_band_gap_eV": 4.49, "stable_charges": [1, 0], "further_charges_may_be_stable": true, "transition_levels": [{"charges": "+1/0", "rests_on": "a hydrogen-like model with r²SCAN's band mass", "above_valence_band_eV": 4.46, "below_conduction_band_eV": 0.03, "kind": "shallow donor"}]}, "second_code": {"method": "For a random sample, VASP repeated this study in DD-RSH-CAM with its own PAW files, from the same structures of r²SCAN's, which it relaxed. It shares the host's gap, the step from the supercell's k-point to the valence-band top, the permittivity and r²SCAN's changes in a larger supercell. It tried only the spins that r²SCAN had, and made no search for a lower state.", "result": "Neither code has a settled deep level."}}}, "agreement": "The functionals r²SCAN, HSE06 and DD-RSH-CAM agree that this defect can turn positive (a donor level), and that it is stable at a charge of +1 and 0. A level counts here however deep it is, and needn't dope the crystal. Further charges may be stable in each. The one level that can be compared is (+1/0): r²SCAN, HSE06 and DD-RSH-CAM make it shallow by the same hydrogen-like model, and differ by under 1% of the gap. These results aren't independent: the hybrids start from r²SCAN's structures and spins, or from each other's, and try no other charge, and r²SCAN takes HSE06's band edges.", "formation_energy_from_the_elements_in_mid_gap": {"about": "The guest comes from its element at 0 K, and any atom that it replaces returns to its own, so no compound limits their chemical potentials. The Fermi level is in the middle of HSE06's gap, and each method has its own lowest charge there. The elements have r²SCAN's structures and magnetic orders in each method, but for weak moments and moves worth under 0.05 eV, and any change that r²SCAN found in a larger supercell is added in each. Unless it's noted otherwise, the r²SCAN and rev-vdW-DF2 values are VASP's, shifted by our DFT code's difference from it on single points in r²SCAN. The HSE06 value comes from the same code and supercells as its levels, with no dispersion forces. The rev-vdW-DF2 value comes from single points in VASP on r²SCAN's structures and spins, at each charge within 0.5 eV of the lowest in r²SCAN. HSE06's and rev-vdW-DF2's formation energies haven't been checked against measurements.", "r²SCAN": {"program": "VASP, shifted towards our DFT code", "charge": 1, "energy_eV": 0.5}, "HSE06": {"program": "our DFT code", "charge": 1, "energy_eV": 0.59, "by_charge_with_fermi_level_at_valence_band_top_eV": {"+1": -0.94}}, "rev-vdW-DF2": {"program": "VASP, shifted towards our DFT code", "charge": 1, "energy_eV": 0.56}, "agreement": {"on_the_sign": "they agree", "spread_eV": 0.09, "spread_as_percent_of_the_mean_size": 16}}, "explaining_quantities": {"about": "These are for the first supercell, and the charges that came out stable, except those whose energy is only an estimate. Each functional relaxes from the last one's structure, and stops once it's predicted to gain under 8 meV more (16 in r²SCAN, after its first step), so distances may be a few hundredths of an Å off its own minimum, or still the last one's. One k-point can split bonds that should be equal, by as much as 6% for a soft centre in a narrow gap, and so a splitting of that size doesn't show a real distortion. A guest's move off its site may be false too. Orbitals are Kohn–Sham ones at the supercell's one k-point, which misses the band edges, and count from that functional's own valence-band top with no correction for the cell's charge, so they aren't transition levels. The nearest atoms needn't all be bonded.", "host_band_edges_on_r²SCAN's_structure_with_the_mean_potentials_aligned": {"r²SCAN": {"valence_band_top_eV": 0.0, "conduction_band_bottom_eV": 1.76}, "HSE06": {"valence_band_top_eV": -0.96, "conduction_band_bottom_eV": 2.07}}, "host_static_permittivity_in_r²SCAN_principal_values": [9.4, 9.4, 13.0], "r²SCAN": {"moments_and_shares": "within VASP's atomic spheres", "nearest_atoms_of_the_replaced_atom_Å": {"O": [1.91, 1.91, 1.91, 1.95, 1.97]}, "by_charge": {"+1": {"nearest_atoms_Å": {"O": [1.99, 1.99, 1.99, 2.01, 2.03]}, "guest_off_its_site_Å": 0.01, "largest_move_of_a_host_atom_Å": 0.08, "the_cell's_moment_μB": 0, "highest_filled_orbital": {"eV": -0.18, "percent_on_the_guest": 0}, "lowest_empty_orbital": {"eV": 2.52, "percent_on_the_guest": 7}}}}, "HSE06": {"moments_and_shares": "Hirshfeld's and Voronoi's, in our DFT code", "nearest_atoms_of_the_replaced_atom_Å": {"O": [1.91, 1.91, 1.91, 1.95, 1.97]}, "by_charge": {"+1": {"nearest_atoms_Å": {"O": [1.98, 1.98, 1.98, 2.0, 2.02]}, "guest_off_its_site_Å": 0.01, "largest_move_of_a_host_atom_Å": 0.08, "the_cell's_moment_μB": 0, "highest_filled_orbital": {"eV": -0.18, "percent_on_the_guest": 0}, "lowest_empty_orbital": {"eV": 3.85, "percent_on_the_guest": 5}}}}, "DD-RSH-CAM": {"moments_and_shares": "Hirshfeld's and Voronoi's, in our DFT code", "nearest_atoms_of_the_replaced_atom_Å": {"O": [1.91, 1.91, 1.91, 1.95, 1.96]}, "by_charge": {"+1": {"nearest_atoms_Å": {"O": [1.97, 1.98, 1.98, 1.99, 2.01]}, "guest_off_its_site_Å": 0.01, "largest_move_of_a_host_atom_Å": 0.08, "the_cell's_moment_μB": 0, "highest_filled_orbital": {"eV": -0.14, "percent_on_the_guest": 0}, "lowest_empty_orbital": {"eV": 5.32, "percent_on_the_guest": 5}}}}}, "structure": {"host": {"relaxed_in": "r²SCAN", "relaxed_by": "our DFT code", "cell": {"a": 3.311, "c": 25.765}, "sites": [["Zn", "3a", 0, 0, 0], ["In", "3a", 0, 0, 0.2157], ["Ga", "3a", 0, 0, 0.4317], ["O", "3a", 0, 0, 0.0977], ["O", "3a", 0, 0, 0.3553], ["O", "3a", 0, 0, 0.5074], ["O", "3a", 0, 0, 0.9235]], "starting_structure": "a calculated one from the Materials Project"}, "defect_in_r²SCAN": {"supercell_vectors_Å": [[-4.966, -8.601, 0.0], [4.966, -8.601, 0.0], [-1.655, -4.779, 8.588]], "the_16_nearest_atoms_from_the_guest_by_charge_Å": {"+1": [["O", -1.72, 1.0, -0.02], ["O", 1.73, 0.99, -0.01], ["O", 0.0, -1.99, -0.01], ["O", 0.0, 0.0, 2.01], ["O", 0.0, 0.0, -2.03], ["Zn", 1.71, 0.98, -2.56], ["Zn", 0.01, -1.97, -2.56], ["Zn", -1.71, 0.98, -2.57], ["Ga", -3.35, -0.01, 0.01], ["Ga", -1.66, 2.91, 0.01], ["Ga", -1.69, -2.9, 0.01], ["Ga", 1.67, 2.91, 0.01], ["Ga", 1.69, -2.9, 0.02], ["Ga", 3.36, -0.02, 0.01], ["In", 0.0, -1.93, 3.08], ["In", 1.67, 0.97, 3.09]]}}}, "notes": {"on all the methods": ["Charges from +1 to −1 were calculated, in a supercell of 63 atoms whose images lie 9.9 Å apart. There, at one mean-value k-point, away from Γ, VASP relaxed 15 defect structures with PBEsol, and then, with r²SCAN, the best at each charge that the defect held. A relaxation stops, often at its first step in the second functional, once it is predicted to gain under 4 meV more in the first or 8 meV in the second (16 after its first step), and that gain is counted. One that runs out of steps may have up to 50 meV left. The size correction (after Kumagai and Oba) uses a static permittivity of 9.4 to 13.0 by axis. Of the structures in PBEsol, 4 began from random distortions, at a charge of +1. Where PBEsol left other forms near the best there, the lowest few were relaxed in r²SCAN too. That stage found no clearly lower state that is counted.", "At a charge of −1 the extra electrons spread widely from each of the search's usual starting structures that settled in PBEsol, whose conduction band lies too low. So four distorted starting structures were relaxed again at a k-point where that band lies 1.12 eV higher. None gave a settled structure with those electrons localised in the gap. A DX centre isn't ruled out.", "Only the nearest neighbours are listed, so longer bonds may be left out.", "Every value leaves out spin–orbit coupling, which in r²SCAN narrows the host's gap by 0.02 eV (1%).", "The host was relaxed with its symmetry kept. On a coarser k-mesh that both codes took, VASP's gap with the supercell's PAW files differs from our DFT code's in HSE06 by −0.051 eV (−1.7%), and in DD-RSH-CAM by −0.065 eV (−1.5%). The conduction-band bottom is set by our DFT code's gap, so depths below it from VASP's cells would change by as much against VASP's own.", "DD-RSH-CAM's share of exact exchange comes from the electronic permittivity in r²SCAN, and wasn't made self-consistent. Fitted to the screening in the random-phase approximation on r²SCAN's bands, its inverse range is 1.45 Å⁻¹.", "The search can still miss a lower structure. In 91 settled defects of a random sample, twelve further random starting structures at each charge that they held lowered the least energy at some Fermi level by over 0.1 eV in 11, in r²SCAN's first supercell. The median of those falls was 0.4 eV (17% of the gap), and the largest 1.9 eV. Counting unstable charges too, 27 of 424 states fell by over 0.1 eV. This record's values include no such further random structures.", "To scale any error here, 0.1 eV is 3.3% of this crystal's gap in HSE06. The tests and other runs of ours that the methods' notes cite mostly used earlier builds of the programs."], "on r²SCAN": ["Aligned by the mean electrostatic potential, HSE06's valence-band top lies 0.96 eV below r²SCAN's, and its conduction-band bottom 0.32 eV above r²SCAN's, whose gap is 1.76 eV with the supercell's settings. Unless it is said below, a deep level stays put while those edges move, so its depth changes by that edge's shift.", "With r²SCAN, VASP also relaxed the states that are stable or nearly so in a larger supercell, of 175 atoms whose images lie 12.8 Å apart, and corrected them likewise. That changed their energies by −0.02 eV at +1. The results include those changes, while the structures are the first cell's. Any other charge takes the change of the nearest one that was repeated. Counting from the valence-band top, the first cell alone gave (+1/0) shallow, about 0.029 eV from the conduction-band bottom by a hydrogen-like model.", "The level (+1/0) is shallow: no deeper state of its electron was found by a search that began in PBEsol, and a hydrogen-like model with a calculated band mass of 0.23 free-electron masses binds it by roughly 0.029 eV.", "At a charge of +1, it has 5 O at 1.99 to 2.03 Å, where Ga had 5 O at 1.91 to 1.97 Å.", "These energies put the crystal 22 meV per atom above its competing phases of other formulas, which is within the functional's error, so it is taken as level with them, which narrows the chemical potentials' range or fixes them.", "O₂ is taken as no richer than at 1000 K and 1 bar, and all else is at 0 K. With the Fermi level less than 2.21 eV above the valence-band top its energy is below zero, so it would form until it had pushed the Fermi level back.", "HSE06 often makes so wide a gap too narrow, by a few tenths of an eV or, in the widest, by over 2 eV, so levels may lie further from one edge or both than is given, and one just inside the true gap may be missed. The edges' error also passes into the formation energies of charged states, and of those with a shallow or localised carrier.", "The chemical potentials rest on energies at 0 K in r²SCAN, by our DFT code, of the elements, the host and any competing phases, each relaxed within its symmetry and searched for lower magnetic states in small cells. Those phases were picked from lists of known and predicted crystals by earlier calculations and learned potentials' estimates, so one may have been missed. Unmeasured cells that seem to be only the host with a little of the guest weren't counted."], "on HSE06": ["Our DFT code then relaxed the perfect cell and two of the defect's structures in HSE06, on the same lattice. The perfect cell's atoms moved by up to 0.01 Å, which gained 0.02 eV, and the defect's structures were given the same moves beforehand. The valence-band top and the gap of 3.06 eV are HSE06's by our DFT code for the crystal's own cell, whose atoms were relaxed likewise, but on a k-mesh and with its symmetry kept. That widened the gap by 0.03 eV.", "At each structure's end our DFT code searched for a lower electronic state, with the net spin free. The atoms were held in that search, so it can miss a state that is lower only once they have moved. For the states that count it found none more than 0.03 eV lower.", "With r²SCAN, VASP also relaxed the states that are stable or nearly so in a larger supercell, of 175 atoms whose images lie 12.8 Å apart, and corrected them likewise. That changed their energies by −0.02 eV at +1. HSE06 wasn't run in that cell, and its energies at those charges are given the same changes. Any other charge takes the change of the nearest one that was repeated.", "As the Fermi level rises through the gap, the defect's charge goes from +1 to 0. (+1/0) is shallow: no deeper state of its electron was found, and a hydrogen-like model with a calculated band mass of 0.23 free-electron masses binds it by roughly 0.029 eV. No negative state was found to be stable in the gap.", "Counting from the valence-band top, the study from r²SCAN's energies, in HSE06's gap of 3.03 eV on r²SCAN's structure, has (+1/0) shallow, about 0.029 eV from the conduction-band bottom by a hydrogen-like model.", "At a charge of +1, it has 5 O at 1.98 to 2.02 Å, where Ga had 5 O at 1.91 to 1.97 Å.", "The defect's own relaxation in HSE06 gained 0.02 eV at +1 and 0.01 eV at 0.", "A shallow level's depth isn't the hybrid's own, since the model takes the mass and permittivity that the study in r²SCAN used. HSE06 often makes so wide a gap too narrow, by a few tenths of an eV or, in the widest, by over 2 eV, so levels may lie further from one edge or both than is given, and one just inside the true gap may be missed."], "on DD-RSH-CAM": ["Our DFT code then relaxed the perfect cell and two of the defect's structures in DD-RSH-CAM, on the same lattice. The perfect cell's atoms moved by up to 0.02 Å, which gained 0.06 eV, and the defect's structures were given the same moves beforehand. The valence-band top and the gap of 4.49 eV are DD-RSH-CAM's by our DFT code for the crystal's own cell, whose atoms were relaxed likewise, but on a k-mesh and with its symmetry kept. That widened the gap by 0.06 eV. DD-RSH-CAM's share of exact exchange falls from 100% at short range to 24% at long range, which is the inverse of the crystal's electronic permittivity, and is half way between at 0.3 Å.", "At each structure's end our DFT code searched for a lower electronic state, with the net spin free. The atoms were held in that search, so it can miss a state that is lower only once they have moved. For the states that count it found none more than 0.03 eV lower.", "With r²SCAN, VASP also relaxed the states that are stable or nearly so in a larger supercell, of 175 atoms whose images lie 12.8 Å apart, and corrected them likewise. That changed their energies by −0.02 eV at +1. DD-RSH-CAM wasn't run in that cell, and its energies at those charges are given the same changes. Any other charge takes the change of the nearest one that was repeated.", "As the Fermi level rises through the gap, the defect's charge goes from +1 to 0. (+1/0) is shallow: no deeper state of its electron was found, and a hydrogen-like model with a calculated band mass of 0.23 free-electron masses binds it by roughly 0.029 eV. No negative state was found to be stable in the gap.", "Counting from the valence-band top, the study from r²SCAN's energies, in HSE06's gap of 3.0 eV, has (+1/0) shallow, about 0.029 eV from the conduction-band bottom by a hydrogen-like model.", "At a charge of +1, it has 5 O at 1.97 to 2.01 Å, where Ga had 5 O at 1.91 to 1.96 Å.", "In DD-RSH-CAM some of the charge is in a band at a charge of 0, so that state is left out.", "The defect's own relaxation in DD-RSH-CAM gained 0.02 eV at +1.", "These further numbers aren't settled. A state at a charge of 0 isn't counted, since some of the charge is in a band. If it is counted, then by DD-RSH-CAM's own states, at +1 and 0, (+1/0) lies 0.18 eV inside the conduction band. The energy of so spread an electron depends on the cell. At its one k-point, the perfect crystal's lowest empty level lies 1.03 eV above the conduction-band bottom, and the electron gains up to 0.48 eV by exchange with itself.", "A shallow level's depth isn't the hybrid's own, since the model takes the mass and permittivity that the study in r²SCAN used. In our tests on oxides of Zn, Cd or main-group metals, DD-RSH-CAM's gap was usually wider than the measured one, in nine of them by 0.7 eV on average. So this gap may be too wide, and levels may lie nearer one edge or both than is given."]}, "run_times": ["HSE06 single point, with a search for lower states, in our DFT code (63 atoms): 171 s on 8 vCPUs (AMD EPYC).", "HSE06 relaxation, with a search for lower states, in our DFT code (63 atoms): 124 s on 8 vCPUs (AMD EPYC).", "HSE06 band edges of the host in our DFT code (7 atoms): 11 s on 16 vCPUs (AMD EPYC).", "HSE06 relaxation of the host's own cell in our DFT code (7 atoms): 36 s on 8 vCPUs (AMD EPYC).", "HSE06 band edges of the host in our DFT code (7 atoms): 19 s on 8 vCPUs (AMD EPYC).", "HSE06 relaxation, with a search for lower states, in our DFT code, 2 runs (63 atoms): 18 to 19 s each on one H200.", "DD-RSH-CAM single point, with a search for lower states, in our DFT code (63 atoms): 296 s on 8 vCPUs (AMD EPYC).", "DD-RSH-CAM relaxation, with a search for lower states, in our DFT code (63 atoms): 214 s on 8 vCPUs (AMD EPYC).", "DD-RSH-CAM band edges of the host in our DFT code (7 atoms): 19 s on 16 vCPUs (AMD EPYC).", "DD-RSH-CAM relaxation of the host's own cell in our DFT code (7 atoms): 60 s on 8 vCPUs (AMD EPYC).", "DD-RSH-CAM band edges of the host in our DFT code (7 atoms): 63 s on 8 vCPUs (Intel Xeon).", "DD-RSH-CAM relaxation, with a search for lower states, in our DFT code, 2 runs (63 atoms): 26 to 27 s each on one H200.", "HSE06 single point of a reference in our DFT code, 2 runs (2 to 4 atoms): 22 to 37 s each on 8 vCPUs (AMD EPYC).", "r²SCAN single point, with a search for lower states, in our DFT code, 2 runs (63 atoms): 30 to 38 s each on 8 vCPUs (AMD EPYC).", "r²SCAN single point of a reference in our DFT code, 2 runs (2 to 4 atoms): 3 to 4 s each on 8 vCPUs (AMD EPYC)."]}